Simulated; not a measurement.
{"series": "The Σ65 (11 3 0)[001] symmetric tilt boundary in bcc crystals", "what_changes": "the crystal", "about": "These values are gathered from the members' own records, and the series may have further members that aren't given here. A pair of members is compared in the methods that have both. The methods disagree on it if two put it in opposite orders, each by more than any stated margin, and it's otherwise too close to tell if one is within that margin. Signs are counted likewise. A percentage is null where the mean size is within the margin. Agreement between methods doesn't show that they're right.", "quantities": [{"quantity": "the boundary's energy, in J/m²", "methods_and_checks": ["DFT at 0 K in the DFT code, on the lowest form that a search with potentials found, but for any that was set aside. r²SCAN relaxed it, and PBEsol and RPBE are single points, scaled to their own bulk volumes. The parted faces keep the boundary's repeat, with no larger reconstruction, and may keep part of the boundary. This sort missed its lab check, of clean boundaries in metals. The median of three of our higher-energy boundaries stood for a polycrystal. The energies were measured hot, and ours are at 0 K. Works of separation are unchecked."], "members": [{"member": "Mo", "r²SCAN": 2.139, "PBEsol": 2.099, "RPBE": 1.92}, {"member": "Ta", "r²SCAN": 1.529, "PBEsol": 1.532, "RPBE": 1.404}, {"member": "W", "r²SCAN": 2.742, "PBEsol": 2.625, "RPBE": 2.445}], "agreement": {"margin": 0.02, "all methods": {"on_each_member's_sign": {"agree": 3, "disagree": 0}, "on_each_pair's_order": {"agree": 3, "disagree": 0}}, "PBEsol against r²SCAN": {"on_each_member's_sign": {"agree": 3, "disagree": 0}, "on_each_pair's_order": {"agree": 3, "disagree": 0}, "mean_difference": -0.0513, "mean_absolute_difference_as_percent_of_the_mean_size": 2.5, "mean_absolute_difference_in_changes_between_members_as_percent_of_their_mean_size": 9.9}, "RPBE against r²SCAN": {"on_each_member's_sign": {"agree": 3, "disagree": 0}, "on_each_pair's_order": {"agree": 3, "disagree": 0}, "mean_difference": -0.214, "mean_absolute_difference_as_percent_of_the_mean_size": 10.0, "mean_absolute_difference_in_changes_between_members_as_percent_of_their_mean_size": 14.2}}}, {"quantity": "the work of separation, in J/m²", "methods_and_checks": ["DFT at 0 K in the DFT code, on the lowest form that a search with potentials found, but for any that was set aside. r²SCAN relaxed it, and PBEsol and RPBE are single points, scaled to their own bulk volumes. The parted faces keep the boundary's repeat, with no larger reconstruction, and may keep part of the boundary. This sort missed its lab check, of clean boundaries in metals. The median of three of our higher-energy boundaries stood for a polycrystal. The energies were measured hot, and ours are at 0 K. Works of separation are unchecked."], "members": [{"member": "Mo", "r²SCAN": 4.64, "PBEsol": 4.9, "RPBE": 3.98}, {"member": "Ta", "r²SCAN": 3.99, "PBEsol": 4.15, "RPBE": 3.4}, {"member": "W", "r²SCAN": 5.57, "PBEsol": 5.72, "RPBE": 4.83}], "agreement": {"margin": 0.04, "all methods": {"on_each_member's_sign": {"agree": 3, "disagree": 0}, "on_each_pair's_order": {"agree": 3, "disagree": 0}}, "PBEsol against r²SCAN": {"on_each_member's_sign": {"agree": 3, "disagree": 0}, "on_each_pair's_order": {"agree": 3, "disagree": 0}, "mean_difference": 0.19, "mean_absolute_difference_as_percent_of_the_mean_size": 4.0, "mean_absolute_difference_in_changes_between_members_as_percent_of_their_mean_size": 7.0}, "RPBE against r²SCAN": {"on_each_member's_sign": {"agree": 3, "disagree": 0}, "on_each_pair's_order": {"agree": 3, "disagree": 0}, "mean_difference": -0.663, "mean_absolute_difference_as_percent_of_the_mean_size": 14.0, "mean_absolute_difference_in_changes_between_members_as_percent_of_their_mean_size": 9.5}}}, {"quantity": "the excess volume, in Å³/Å²", "methods_and_checks": ["DFT at 0 K in the DFT code, on the lowest form that a search with potentials found, but for any that was set aside. r²SCAN relaxed it, and PBEsol and RPBE are single points, scaled to their own bulk volumes. The parted faces keep the boundary's repeat, with no larger reconstruction, and may keep part of the boundary. This sort missed its lab check, of clean boundaries in metals. The median of three of our higher-energy boundaries stood for a polycrystal. The energies were measured hot, and ours are at 0 K. Works of separation are unchecked."], "members": [{"member": "Mo", "r²SCAN": 0.25}, {"member": "Ta", "r²SCAN": 0.21}, {"member": "W", "r²SCAN": 0.3}]}]}